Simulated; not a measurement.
{"material": "amorphous Si₈₉Ca₁₁ oxynitride with 27% N", "nominal_atomic_percent": {"Ca": 4.13, "N": 16.87, "O": 45.61, "Si": 33.39}, "how_its_cells_were_made": "The learned potential PET-MAD-S 1.6 cooled 6 melts of about 99 atoms (starting temperature 3900 to 4400 K) at 86 to 97 K/ps, with its pressure corrected to DFT's, to 45% of their starting temperature, and then to 300 K in a few ps. VASP, in r²SCAN+rVV10 without spin, then relaxed each glass's atoms and volume at 0 K. Springs kept the hot anions from pairing. So fast a quench leaves more disorder than a real glass has, and the composition may really crystallise or unmix.", "cell": "Number 2 of 6. One cell's values scatter about the glass's.", "atoms_in_the_cell": {"Ca": 4, "N": 16, "O": 44, "Si": 32}, "structure": {"method": "A learned potential's quench, last relaxed in r²SCAN+rVV10 by our DFT code.", "cubic_cell_side_angstrom": 10.636, "positions_angstrom": {"Ca": [[1.44, 7.13, 3.25], [7.72, 5.52, 3.39], [2.42, 1.24, 3.67], [7.82, 9.74, 8.29]], "N": [[8.63, 0.98, 6.11], [9.66, 0.83, 8.58], [3.8, 9.79, 0.16], [7.08, 9.96, 2.17], [7.53, 7.79, 3.91], [2.6, 9.27, 3.18], [8.18, 2.17, 0.06], [5.65, 4.64, 3.88], [9.7, 6.4, 7.24], [5.5, 5.84, 10.04], [1.8, 2.69, 8.13], [9.99, 6.82, 4.31], [6.45, 1.43, 4.06], [6.5, 2.96, 5.95], [0.74, 0.45, 6.54], [7.16, 4.63, 1.25]], "O": [[4.42, 9.84, 8.17], [9.46, 0.75, 2.22], [9.08, 10.23, 0.11], [8.59, 4.7, 5.53], [7.07, 5.43, 7.47], [8.79, 3.13, 2.74], [10.34, 2.88, 6.64], [5.76, 3.17, 10.09], [1.56, 10.5, 9.27], [5.07, 8.45, 3.39], [0.71, 2.8, 2.3], [6.15, 0.46, 9.72], [9.71, 9.5, 4.82], [10.6, 1.41, 4.29], [1.71, 7.22, 7.16], [7.55, 8.05, 7.14], [1.62, 4.32, 0.11], [4.12, 1.63, 7.22], [4.36, 6.67, 7.6], [10.52, 8.89, 8.1], [6.04, 1.75, 1.47], [6.09, 8.57, 9.72], [3.36, 7.59, 5.21], [2.01, 2.77, 5.35], [8.16, 3.11, 7.86], [9.54, 8.75, 2.38], [4.36, 4.38, 1.44], [4.13, 4.06, 8.45], [3.03, 5.16, 6.11], [6.61, 7.44, 1.34], [9.8, 4.23, 0.68], [3.99, 10.14, 5.46], [4.48, 0.22, 2.62], [1.63, 6.73, 1.23], [7.97, 6.92, 9.49], [2.94, 6.15, 9.59], [0.61, 4.92, 5.29], [0.21, 1.91, 0.02], [3.52, 1.68, 9.81], [2.2, 0.52, 1.3], [4.17, 2.71, 3.72], [2.71, 4.79, 3.58], [0.47, 6.61, 9.49], [6.23, 0.22, 6.61]], "Si": [[9.22, 2.01, 7.38], [3.13, 6.71, 6.56], [8.04, 6.72, 7.81], [5.06, 9.8, 9.68], [4.61, 0.14, 6.86], [2.09, 4.39, 5.07], [9.89, 5.79, 5.62], [4.27, 5.63, 8.88], [7.53, 4.1, 6.69], [2.65, 0.43, 10.34], [9.12, 8.2, 3.94], [4.23, 4.29, 3.06], [0.52, 3.36, 0.72], [6.58, 7.12, 10.36], [0.41, 10.44, 8.13], [10.05, 0.3, 5.4], [1.63, 5.98, 10.49], [6.57, 8.37, 2.73], [6.49, 1.84, 10.57], [8.77, 10.01, 1.72], [5.73, 3.04, 4.4], [1.19, 2.22, 6.72], [3.4, 2.6, 8.4], [3.81, 8.9, 4.32], [3.32, 9.98, 1.83], [8.38, 3.57, 1.11], [6.07, 0.63, 2.62], [9.46, 1.16, 10.26], [10.0, 2.07, 2.93], [5.71, 4.49, 0.46], [0.32, 7.26, 8.03], [7.02, 1.32, 5.66]]}}, "density": {"method": "The volume that VASP's r²SCAN+rVV10 gave after the learned potential's quench.", "known_error": "It was 4% from the measured density (root mean square) in 45 oxide glasses and dense films.", "g_per_cm3": 2.74}, "thermal_conductivity": {"method": "Calculated by the harmonic theory of Allen and Feldman, in r²SCAN+rVV10 without spin, by our plane-wave PAW DFT code. That relaxed the cell's atoms again at its volume, to 0.003 eV/Å, and found its force constants by perturbation theory, at 500 eV and Γ. They were interpolated to 4×4×4 wavevectors, with the long-ranged forces of the Born charges. A mode's diffusivity sums its couplings to the others by the heat flux, and we gave that sum's delta function a Gaussian's standard deviation of 1.6 meV, which is four spacings of the lower half of the modes. The modes have Bose–Einstein statistics, and the structure is frozen at every temperature. Anharmonicity, the long free paths of sound waves, any electrons' heat and a film's interfaces are left out.", "known_error": "It usually reads low, and it failed its check on films. For about 55 bulk oxide glasses at room temperature, it gave a median 0.8 of the measured value, and 0.65 to 1.1 for eight in ten. About a quarter of those were measured as diffusivities, which we multiplied by our own heat capacities. For 19 oxide and nitride films the median was 0.8 too, but that range was 0.5 to 1.6, and it predicted the changes between one laboratory's films no better than assuming none. In–Zn and In–Ga–Zn oxides read 0.45 to 0.75, and no oxide of Hf or Zr could be checked. Other temperatures are nearly unchecked, and the cold values can be much lower still, as Si₃N₄'s was at 100 K.", "at_300_k_w_per_m_k": 0.956, "along_x_y_and_z_at_300_k_w_per_m_k": [0.861, 0.966, 1.04], "by_temperature_w_per_m_k": {"100 K": 0.412, "150 K": 0.614, "200 K": 0.762, "250 K": 0.872, "300 K": 0.956, "400 K": 1.07, "500 K": 1.14, "600 K": 1.19}}, "dielectric_response": {"method": "Perturbation theory in r²SCAN+rVV10 by our DFT code, on a shifted 2×2×2 mesh, with the ions' part from the harmonic modes at Γ. One soft mode can dominate that part in a cell.", "known_error": "These weren't themselves checked against measurements. In 356 oxide cells both constants were a median 2% above those of a method in VASP, whose static constant erred by about 25% against measured oxides. That one was 1.6 to 1.8 times too high for five of nine films with much La or Zr, and only 0.4 to 0.6 of the four highest measured constants, those of Nb₂O₅, SrTa₂O₆, LaLuO₃ and a bismuth borate.", "electronic_dielectric_constant": 2.83, "static_dielectric_constant": 6.6, "mean_born_charges_e": {"Ca": 2.38, "N": -2.07, "O": -1.8, "Si": 3.21}}, "run_times": ["r²SCAN+rVV10 relaxation, perturbation theory with a field and Allen–Feldman sums in our DFT code (96 atoms): 376 s on 16 vCPUs (AMD EPYC)."]}